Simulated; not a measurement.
{"formula": "La2Ti2O7", "space_group": "Cmc2_1", "property": "quasiparticle band gap", "method": {"name": "G₀W₀ from r²SCAN with the DFT code's correction for the incomplete basis and the self-energy's off-diagonal terms, without phonons or spin–orbit coupling, but for the values that name the coupling", "program": "The DFT code, with the basis correction and the off-diagonal terms from", "known_error": "In our tests on 28 compounds of Ti, V or Cr, G₀W₀ from r²SCAN with the basis correction and the self-energy's diagonal alone missed 9 measured band gaps by 0.3 eV on average (by 6% in the median) and by 0.9 at worst, and was too wide in 7 and too narrow in 2. It lay from 0.27 eV below to 2.61 eV above the 19 measured optical gaps, which excitons can lower, and differed from them by 32% in the median. Spin–orbit coupling was included in 24 of those tests."}, "notes": ["For the gap with spin–orbit coupling, each band edge is moved as the coupling moves it in r²SCAN.", "Excitons absorb light below this gap: by some tens of meV in a covalent semiconductor, by up to several tenths of an eV in an oxide, and by 1 to 4 eV where molecular ions or separate groups, such as NO₂⁻ or VO₄³⁻, hold them.", "Coordinates of k are in the reciprocal axes of the conventional cell.", "The remaining notes are on the crystal's structure and ground state.", "A real form can lie above another if it is made at high pressure or temperature. DFT can also misrank two forms, as r²SCAN puts rutile above anatase, and hcp Co above bcc."], "caution": "The crystal's structure or ground state is in some doubt; see the notes after the results.", "structure": {"cell": {"a": 3.909, "b": 25.591, "c": 5.581}, "sites": [["La", "4a", 0, 0.0525, 0], ["La", "4a", 0, 0.2022, 0.4169], ["Ti", "4a", 0, 0.337, 0.458], ["Ti", "4a", 0, 0.4392, 0.9972], ["O", "4a", 0, 0.0497, 0.527], ["O", "4a", 0, 0.1536, 0.9998], ["O", "4a", 0, 0.2805, 0.6734], ["O", "4a", 0, 0.2975, 0.1935], ["O", "4a", 0, 0.383, 0.8089], ["O", "4a", 0, 0.4077, 0.3166], ["O", "4a", 0, 0.4889, 0.7369]], "relaxed_in": "r²SCAN", "starting_structure": "a measured one from the Crystallography Open Database"}, "values": {"band_gap_eV": 4.57, "gap_type": "indirect", "valence_top_at": "near k = (0.5, 0, 0.28)", "conduction_bottom_at": "Γ", "least_direct_gap_eV": 4.75, "least_direct_gap_at": "Γ", "numerical_error_eV": 0.25, "quasiparticle_weight_at_valence_top": 0.75, "quasiparticle_weight_at_conduction_bottom": 0.76, "gap_between_the_same_states_in_r²SCAN_eV": 3.29, "gap_between_the_same_states_with_bare_exchange_eV": 15.3, "band_gap_with_spin_orbit_eV": 4.56, "least_direct_gap_with_spin_orbit_eV": 4.72}, "measured": ["Measured on La2Ti2O7 (monoclinic perovskite, P21): band gap 3.8 eV.", "Measured on La2Ti2O7 (P21): optical gap 4.0 eV."], "ground_state": {"method": "r²SCAN", "program": "dft", "energy_above_hull_meV_per_atom": 7, "band_gap_eV": 3.28, "magnetic_order": "none"}, "notes_on_the_results": {"notes": ["On 48 k-points, with the screening and the empty bands cut off at 100 eV, G₀W₀'s gap is an unconverged 4.65 eV between the two states that form the edges with the basis correction, but before the bands mix. Extrapolating the mesh, from 15 and 48 points, changes that by −0.01 eV. The DFT code's own correction for the incomplete basis, taken from two further runs on that finer mesh, one without it and one with it and with the program's own choice of bands and screening cutoff, changes it by −0.06 eV. The self-energy's off-diagonal terms, which let the bands mix, are from one more run on that mesh, with more bands, and change the gap by −0.02 eV. The numerical error is about ±0.25 eV, mostly from the basis. The basis's share of that error isn't measured for this crystal, but is taken as 40% of the correction, and at least 0.25 eV. That of the mixing is taken as 1% of the gap.", "r²SCAN can mix the empty f levels of La with the d levels, which the off-diagonal terms can undo.", "The weights Z, the gaps between the same states and any remark on the bands' order are for the states before they mix.", "The compact d and f levels of La and Ti converge very slowly with the basis in GW, so where they form a band edge, the gap rests on the DFT code's correction for that basis, and may be off by a few tenths of an eV. Its accuracy isn't established for Ti, where the error may be larger.", "Spin–orbit coupling changes r²SCAN's gap by under 0.02 eV.", "The quasiparticle equation is linearised, but for the off-diagonal terms' effect, which is the difference between its roots with and without them. The weights Z are from the runs without the basis correction.", "The DFT code gives the quasiparticle levels and their correction for the basis, and our own scripts extrapolate them in k-points and interpolate them onto a denser mesh of k-points.", "The remaining notes are on the crystal's structure and ground state.", "The crystal lies 7 meV per atom above another structure of this formula, a measured one (COD 1001022) in space group P2_1."]}, "run_times": {"this_property": ["G₀W₀@r²SCAN quasiparticle energies with their ground state, 2 runs (22 atoms, 722 bands, 100 eV screening cutoff): 86 s (9 k-points) and 3.0 min (15 k-points) on 4 vCPUs (AMD EPYC).", "G₀W₀@r²SCAN quasiparticle energies with their ground state (22 atoms, 48 k-points, 722 bands, 100 eV screening cutoff): 3.0 min on 60 vCPUs (Intel Xeon).", "r²SCAN single point with band energies, 3 runs (22 atoms, 40 k-points): from 19 s (bands at 3 k-points) to 26 s (bands at 10 k-points) on 4 vCPUs (AMD EPYC), summing to 69 s.", "G₀W₀@r²SCAN quasiparticle energies without the basis correction, with their ground state (22 atoms, 48 k-points, 722 bands, 100 eV screening cutoff): 15 min on 4 vCPUs (Intel Xeon).", "G₀W₀@r²SCAN quasiparticle energies with the basis correction, with their ground state (22 atoms, 48 k-points, 538 bands, 100 eV screening cutoff): 13 min on 4 vCPUs (Intel Xeon).", "G₀W₀@r²SCAN quasiparticle energies with the basis correction and off-diagonal terms, with their ground state (22 atoms, 48 k-points, 660 bands, 100 eV screening cutoff): 73 min on 4 vCPUs (Intel Xeon).", "r²SCAN+SOC single point with band energies (22 atoms, 40 k-points, with a search for the band edges over many further k-points): 35 s on 16 vCPUs (AMD EPYC).", "Together these used 10 vCPU-hours."]}}